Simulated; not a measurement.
{"formula": "Ni5Ga2Sb", "space_group": "I4/mmm", "property": "Mössbauer parameters", "of": {"nucleus": "121Sb"}, "method": {"name": "r²SCAN", "program": "dft", "known_error": "In our tests its isomer shifts missed 16 measured ones by 0.5 mm/s on average, and its quadrupole couplings missed 83 measured ones of various elements, three of them Sb's, by 10% in the median."}, "notes": ["The parameters are for atoms at rest. Velocities are for the γ ray of 37.13 keV. The coupling is eQVzz, for the ground level's tabulated quadrupole moment Q of −543 mb (Stone, IAEA, INDC(NDS)-0833, 2021).", "The hyperfine field rests on the calculated magnetic order, leaves out its orbital and dipolar parts, and isn't given as a value. At Sb in Pd₂MnSb it was 15% too large (Phys. Rev. C 13, OSTI 7362589).", "The isomer shift is against InSb, from the density at the nucleus by a straight line that is fitted to the measured shifts of 16 sites. In our tests that line put InSb itself at +0.47 mm/s, and not at zero. How well it ranks similar crystals hasn't been tested.", "Spin–orbit coupling is left out, which can move the gradients at and beside Sb. In our tests it moved some heavy elements' by next to nothing, and Bi's in Bi₂Se₃ by over half.", "The gradients are those of the magnetic state, whose order, uneven filling of the orbitals or slight distortion can give a site a gradient or an asymmetry that the structure's symmetry forbids."], "caution": "The crystal's structure or ground state is in some doubt; see the notes after the results.", "structure": {"cell": {"a": 3.746, "c": 14.005}, "sites": [["Ni", "2a", 0, 0, 0], ["Ni", "8g", 0, 0.5, 0.1317], ["Ga", "4e", 0, 0, 0.2448], ["Sb", "2b", 0, 0, 0.5]], "relaxed_in": "r²SCAN", "starting_structure": "a calculated one from the Alexandria database"}, "values": {"sites": {"Sb": {"isomer_shift_mm_per_s": 2.91, "quadrupole_coupling_mm_per_s": -1.78, "Vzz_1e21_V_per_m2": 4.05, "asymmetry": 0, "Vzz_axis": "along c", "contact_hyperfine_field_T": null}}}, "ground_state": {"method": "r²SCAN", "program": "dft", "energy_above_hull_meV_per_atom": 93, "magnetic_order": "ferromagnetic", "kind_of_order_is_decided_in_this_method": false}, "notes_on_the_results": {"notes": ["At Sb the calculation gives a contact hyperfine field of +3.0 T, counted as positive along the crystal's net spin moment.", "By Löwdin's projections, Sb's valence shell holds 1.60 s and 3.60 p electrons, of which the p orbital along the axis of Vzz holds 1.15 electrons, and the two across it 1.22 each on average. These counts move charge from anions to cations, so they compare only between sites with like neighbours, and to about 0.03 electron. In our tests an imbalance of under 0.2 electron followed the gradient poorly. In a few test crystals an s electron was worth about −19 mm/s of shift, and a p electron +1.", "The remaining notes are on the crystal's structure and ground state.", "The magnetic order is undecided, since the lowest states are too close to rank with confidence. DFT often gives a metal weak moments that the real one lacks, so this one's may not be real."]}, "run_times": {"this_property": ["r²SCAN single point with electric field gradients, 2 runs (8 atoms, spin-polarised): 49 s (1,944 k-points) and 1.8 min (4,096 k-points) on 16 vCPUs (AMD EPYC).", "r²SCAN single point (8 atoms, 1,125 k-points, spin-polarised): 2.3 min on 4 vCPUs (AMD EPYC).", "Together these used 50 vCPU-minutes."]}}